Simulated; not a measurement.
{"series": "Ti in place of Si at the dislocations of 3C-SiC", "what_changes": "the dislocation", "about": "These values are gathered from the members' own records, and the series may have further members that aren't given here. A pair of members is compared in the methods that have both. The methods disagree on it if two put it in opposite orders, each by more than any stated margin, and it's otherwise too close to tell if one is within that margin. Signs are counted likewise. A percentage is null where the mean size is within the margin. Agreement between methods doesn't show that they're right.", "quantities": [{"quantity": "the binding energy at the best place found, with the Fermi level at mid-gap unless a note says otherwise, in eV (positive for attraction)", "methods_and_checks": ["Plane-wave PAW DFT, on periodic arrays of dislocations 1 to 4 nm apart. r²SCAN relaxed the structures, and the other methods are single points. This kind of calculation missed its small check against measurements. In Si, r²SCAN binds neutral O 44% and neutral B 90% more strongly than measured, and neutral Au 53% more weakly, though measurements average over sites. A weaker check of sites, mostly against images of nitride alloys, passed with 9 of 10: in eight cases in GaN, AlN and diamond (four from one experiment) r²SCAN puts the solute on the observed side of the core, as its size alone would, and in GaN it picks the dislocation that gathers more Al, but not the one that gathers more Mg. Binding energies in other hosts, and the charge levels, are unchecked."], "members": [{"member": "90° Shockley partial (C core; double period)", "r²SCAN": 0.83, "HSE06": 0.84, "dielectric-dependent r²SCAN hybrid": 0.85}, {"member": "90° Shockley partial (Si core; double period)", "r²SCAN": 0.83, "HSE06": 0.82, "dielectric-dependent r²SCAN hybrid": 0.85}, {"member": "30° Shockley partial (C core)", "r²SCAN": 0.75, "HSE06": 0.75, "dielectric-dependent r²SCAN hybrid": 0.77}, {"member": "30° Shockley partial (Si core)", "r²SCAN": 0.64, "HSE06": 0.64, "dielectric-dependent r²SCAN hybrid": 0.66}, {"member": "Lomer edge dislocation (C core)", "note": "Its record lists doubts.", "r²SCAN": 1.31, "HSE06": 1.3, "dielectric-dependent r²SCAN hybrid": 1.34}, {"member": "Lomer edge dislocation (Si core)", "note": "Its record lists doubts.", "r²SCAN": 1.27, "HSE06": 1.27, "dielectric-dependent r²SCAN hybrid": 1.28}, {"member": "perfect screw dislocation (glide set)", "r²SCAN": 1.02, "HSE06": 1.01, "dielectric-dependent r²SCAN hybrid": 1.03}], "agreement": {"margin": 0.03, "all methods": {"on_each_member's_sign": {"agree": 7, "disagree": 0}, "on_each_pair's_order": {"agree": 19, "disagree": 0, "too_close_to_tell": 2}}, "HSE06 against r²SCAN": {"on_each_member's_sign": {"agree": 7, "disagree": 0}, "on_each_pair's_order": {"agree": 19, "disagree": 0, "too_close_to_tell": 2}, "mean_difference": -0.00286, "mean_absolute_difference_as_percent_of_the_mean_size": 0.6, "mean_absolute_difference_in_changes_between_members_as_percent_of_their_mean_size": 2.8}, "dielectric-dependent r²SCAN hybrid against r²SCAN": {"on_each_member's_sign": {"agree": 7, "disagree": 0}, "on_each_pair's_order": {"agree": 20, "disagree": 0, "too_close_to_tell": 1}, "mean_difference": 0.0186, "mean_absolute_difference_as_percent_of_the_mean_size": 2.0, "mean_absolute_difference_in_changes_between_members_as_percent_of_their_mean_size": 2.5}}}]}